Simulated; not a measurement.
{"formula": "Mn4CoRu3", "space_group": "P4/mmm", "property": "relaxed structure and formation energy", "method": {"name": "r²SCAN", "program": "dft", "known_error": "On magnetic metals in our tests, it missed measured formation enthalpies by 0.08 eV per atom and volumes by 2% on average. Its competing phases and elements may have used any of our builds. Put on one zero, their energies agreed within 0.13 meV per atom in nine of ten, but about one magnetic run in fifty ended in another state."}, "notes": ["A learned potential took the relaxation's first steps, and DFT finished it. No distortion of lower symmetry was looked for, except any that an order of spins or orbitals brings, so the crystal may be unstable against one.", "The hull is built from a list of measured and predicted phases of these elements, in the same method. Most of those were relaxed by a learned potential and then loosely by DFT, which in a few left the potential's cell as it was.", "In our tests the cohesive energies of 22 transition metals missed by 0.4 eV per atom on average, and a compound carries its elements' errors in proportion.", "The states at the Fermi level are averaged over about 0.1 eV.", "A label such as Mn1 counts that element's sites, in the structure's order.", "The formation energy is relative to antiferromagnetic δ-Mn (lower in r²SCAN than its usual form), ferromagnetic fcc Co (lower in r²SCAN than its usual form) and hcp Ru.", "Our list of phases has no other structure of this formula, so none was compared.", "r²SCAN puts the magnetic metals Cr, Fe and Co too low in energy beside many of their compounds, so one that has been made can seem unstable, most of all where that element is among its competing phases. In our tests, the formation energies of CoSb, Co₂P, Zr₂Co, HfCo₂, FeGe, FeSi and Cr₃Si lay about 0.1 to 0.2 eV per atom above measured ones, but those of Pt's alloys with Cr or Fe (CrPt₃, FePt, FePt₃ and Fe₃Pt) lay about as far below.", "r²SCAN can give a metal moments that are too large, or that the real one lacks, and can choose the wrong order.", "r²SCAN's large moments on Mn made several metals' volumes over 5% too large in our tests."], "values": {"formation_energy_eV_per_atom": -0.12, "energy_above_hull_meV_per_atom": 26, "cohesive_energy_eV_per_atom": 4.69, "band_gap_eV": 0.0, "states_at_fermi_level_per_eV_per_atom": 0.63, "unenhanced_sommerfeld_coefficient_mJ_per_K2_per_mol_of_atoms": 1.48, "density_g_per_cm3": 9.3, "volume_Å3_per_atom": 12.99, "magnetic_order": "ferromagnetic", "kind_of_order_is_decided_in_this_method": true, "net_moment_μB_per_formula_unit": 13.55, "dimensions_of_bonding": 3, "is_polar": false, "nearest_neighbours_Å": {"Mn–Co": 2.5, "Mn–Ru": 2.58}, "neighbours": {"Mn1": "4 Co at 2.50 Å, 4 Ru at 2.61 Å and 6 Mn (1 at 2.76, 4 at 2.95 and 1 at 3.07 Å)", "Mn2": "8 Ru at 2.58 Å and 6 Mn (4 at 2.95, 1 at 3.04 and 1 at 3.07 Å)", "Co": "8 Mn at 2.50 Å, 2 Ru at 2.94 Å and 4 Co at 2.95 Å", "Ru1": "8 Mn at 2.58 Å and 6 Ru (4 at 2.95 and 2 at 3.03 Å)", "Ru2": "8 Mn (4 at 2.58 and 4 at 2.61 Å), 1 Co at 2.94 Å and 5 Ru (4 at 2.95 and 1 at 3.03 Å)"}, "lowest_mixture_of_other_formulas": [{"formula": "MnRu", "space_group": "Pm-3m", "share_of_atoms": 0.5, "formation_energy_eV_per_atom": -0.122, "structure_is_by_analogy": true}, {"formula": "Mn2Co", "space_group": "I4/mmm", "share_of_atoms": 0.375, "formation_energy_eV_per_atom": -0.227, "structure_is_from": "our own calculations"}, {"formula": "Ru", "share_of_atoms": 0.125}], "energy_above_that_mixture_meV_per_atom": 26}, "structure": {"cell": {"a": 2.95, "c": 11.946}, "sites": [["Mn", "2g", 0, 0, 0.1155], ["Mn", "2g", 0, 0, 0.3727], ["Co", "1c", 0.5, 0.5, 0], ["Ru", "1d", 0.5, 0.5, 0.5], ["Ru", "2h", 0.5, 0.5, 0.2463]], "relaxed_in": "r²SCAN", "before_relaxation": {"source": "a calculated one from the Alexandria database", "space_group": "P4/mmm", "cell": {"a": 2.983, "c": 11.711}, "sites": [["Mn", "2g", 0, 0, 0.117], ["Mn", "2g", 0, 0, 0.372], ["Co", "1c", 0.5, 0.5, 0], ["Ru", "1d", 0.5, 0.5, 0.5], ["Ru", "2h", 0.5, 0.5, 0.2438]]}}, "run_times": {"relaxation_and_ground_state": ["The learned potential PET-OMat, first guess at the structure, which DFT may not use (8 atoms): 11 s on 4 vCPUs (AMD EPYC).", "r²SCAN single point, 2 runs (8 atoms, spin-polarised): 14 s (98 k-points) and 23 s (484 k-points, light settings) on 4 vCPUs (AMD EPYC).", "r²SCAN relaxation, 3 runs (spin-polarised): from 10 s (8 atoms, 392 k-points, 6 steps) to 51 s (16 atoms, 210 k-points, 8 steps) on 16 vCPUs, summing to 79 s.", "r²SCAN single point, 8 runs (8 atoms, spin-polarised): from 12 s (512 k-points, light settings) to 23 s (1,152 k-points) on 4 vCPUs (AMD EPYC), summing to 2.2 min.", "r²SCAN single point, 23 runs (16 atoms, spin-polarised): from 12 s to 42 s (both of those: 256 k-points, light settings) on 16 vCPUs, summing to 8.4 min.", "r²SCAN single point with band energies (8 atoms, 1,152 k-points, bands at 207 k-points, spin-polarised): 18 s on 16 vCPUs (AMD EPYC).", "Together these used 2.9 vCPU-hours."]}}